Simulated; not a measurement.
{"material": "amorphous Si₀.₈Sm₀.₂O₁.₉ on 4H-SiC", "family": "amorphous insulators on GaN and silicon carbide", "design": {"channel": "4H-SiC", "host": "Si", "guest": "Sm", "share": 0.2, "nitrogen": 0}, "what": "one periodic stack of amorphous Si₀.₈Sm₀.₂O₁.₉ and 4H-SiC(0001), with two interfaces", "formula": "Sm8C120H24O88Si152", "method": "Quenched from the melt with the learned potential PET-MAD, and partly relaxed in r²SCAN (our DFT code) with the channel's inner planes held. The barriers use this stack's line-up, HSE06 edges for the channel, and dielectric-dependent PBE0 edges for the vibrating glass. The channel is two mirrored halves, whose backs are capped with hydrogen and face each other across a gap.", "check_against_measurements": {"summary": "Barriers for holes were compared with 18 photoemission values from three groups, mostly of simple oxides on GaN. A change of insulator within one group's values was 0.63 eV off, against 1.03 eV for predicting no change, but among the metal oxides alone it was hardly better than predicting no change. Barriers for electrons failed the same check (1.6 eV off, no better than no change), and oxynitrides, the interface's own dipole and the other properties are unchecked.", "properties": {"barrier for holes": {"bar": "missed, with an error in a change of 0.63 eV, where 0.5 was allowed and predicting no change gives 1.03", "least_change_taken_as_resolved": "0.65 eV"}}, "failed": {"barrier for electrons": "an error in a change of 1.63 eV, against a bar of 0.50 and 1.60 for predicting no change"}}, "known_limit": "Against 12 measured cases on GaN and SiC, ten of this method's conduction edges were within about 0.8 eV, as often high as low. MgO's was about 3 eV too low, and that of an oxide of Al and Ti 1.5 eV too high. So a change in the barrier for electrons between insulators was no better than predicting none. Where our DFT code holds a lanthanide's 4f shell in the core, it uses pslibrary's PAW files with an added f projector. That projector was set by agreement with VASP, so a repeat in VASP isn't wholly independent.", "caveats": ["The learned potential treated Sm as Y. DFT has Sm with its 4f shell in the core, so the edges leave out any 4f levels.", "By our own rule, a cell is partly crystallised if its cations' strongest Bragg peak is over half a perfect crystal's. Glassy ones have 0.15 to 0.4 of it, and some lie between.", "The hybrid's gaps of these glasses can miss those of real films by about 2 eV either way. Silica's is 9.9 eV against a measured 8.9 (Afanas'ev and Stesmans, 2000), and MgO's barriers on GaN are 2.3 eV for holes and 0.1 for electrons, against a measured 1.2 and 2.8 (Supardan and colleagues, 2019)."], "against_photoemission": "This very pair wasn't compared. In the check's SiO₂ on 4H-SiC, the insulator's conduction edge over the channel's valence edge is 0.13 eV above one group's measured value, and the barrier for holes is 0.88 eV above one group's measured value. This design may miss by another amount.", "quench_ps": 13.8, "partly_crystallised": false, "strongest_bragg_peak_of_the_cations": 0.191, "barriers_ev": {"electrons": 2.849, "holes": 2.208}, "r2scan_gap_at_one_k_point_ev": 3.087, "largest_force_left_ev_angstrom": 0.375, "structure_from_learned_potential": {"lattice_angstrom": [[9.228, 5.328, 0.0], [-9.228, 5.328, 0.0], [0.0, 0.0, 48.2]], "sites_fractional": [["Si", 0.0028, 0.5069, 0.5684], ["Si", 0.1618, 0.8334, 0.5686], ["Si", 0.0091, 0.0136, 0.5697], ["Si", 0.1719, 0.3393, 0.5667], ["Si", 0.3355, 0.6736, 0.5686], ["Si", 0.3363, 0.1716, 0.5668], ["Si", 0.505, 0.5056, 0.5678], ["Si", 0.6759, 0.8423, 0.5697], ["Si", 0.4992, 0.9977, 0.5702], ["Si", 0.6668, 0.338, 0.5681], ["Si", 0.8335, 0.6682, 0.5669], ["Si", 0.8378, 0.179, 0.571], ["C", 0.1683, 0.6712, 0.555], ["C", 0.3332, 0.0001, 0.5567], ["C", 0.1705, 0.1719, 0.5537], ["C", 0.3384, 0.5077, 0.5558], ["C", 0.5055, 0.837, 0.556], ["C", 0.5022, 0.3378, 0.5545], ["C", 0.6705, 0.6732, 0.5554], ["C", 0.84, 0.0112, 0.5572], ["C", 0.666, 0.1686, 0.5574], ["C", 0.835, 0.5026, 0.5546], ["C", 0.9987, 0.8395, 0.5561], ["C", 0.0032, 0.3403, 0.5561], ["Si", 0.1669, 0.6674, 0.5162], ["Si", 0.3333, 0.9994, 0.5167], ["Si", 0.1668, 0.167, 0.5156], ["Si", 0.3344, 0.5015, 0.5163], ["Si", 0.5012, 0.834, 0.5167], ["Si", 0.5003, 0.3341, 0.5158], ["Si", 0.6673, 0.668, 0.5161], ["Si", 0.8347, 0.0025, 0.5171], ["Si", 0.6664, 0.1664, 0.5171], ["Si", 0.8336, 0.5002, 0.5159], ["Si", 0.9996, 0.8347, 0.5164], ["Si", 1.0, 0.3342, 0.5165], ["C", 0.1667, 0.5, 0.5034], ["C", 0.3333, 0.8333, 0.5034], ["C", 0.1667, 1.0, 0.5034], ["C", 0.3333, 0.3333, 0.5034], ["C", 0.5, 0.6667, 0.5034], ["C", 0.5, 0.1667, 0.5034], ["C", 0.6667, 0.5, 0.5034], ["C", 0.8333, 0.8333, 0.5034], ["C", 0.6667, 1.0, 0.5034], ["C", 0.8333, 0.3333, 0.5034], ["C", 0.0, 0.6667, 0.5034], ["C", 0.0, 0.1667, 0.5034], ["Si", 0.1667, 0.5, 0.4641], ["Si", 0.3333, 0.8333, 0.4641], ["Si", 0.1667, 1.0, 0.4641], ["Si", 0.3333, 0.3333, 0.4641], ["Si", 0.5, 0.6667, 0.4641], ["Si", 0.5, 0.1667, 0.4641], ["Si", 0.6667, 0.5, 0.4641], ["Si", 0.8333, 0.8333, 0.4641], ["Si", 0.6667, 1.0, 0.4641], ["Si", 0.8333, 0.3333, 0.4641], ["Si", 0.0, 0.6667, 0.4641], ["Si", 0.0, 0.1667, 0.4641], ["C", 0.1667, 0.6667, 0.451], ["C", 0.3333, 0.0, 0.451], ["C", 0.1667, 0.1667, 0.451], ["C", 0.3333, 0.5, 0.451], ["C", 0.5, 0.8333, 0.451], ["C", 0.5, 0.3333, 0.451], ["C", 0.6667, 0.6667, 0.451], ["C", 0.8333, 0.0, 0.451], ["C", 0.6667, 0.1667, 0.451], ["C", 0.8333, 0.5, 0.451], ["C", 0.0, 0.8333, 0.451], ["C", 0.0, 0.3333, 0.451], ["Si", 0.1667, 0.6667, 0.4118], ["Si", 0.3333, 0.0, 0.4118], ["Si", 0.1667, 0.1667, 0.4118], ["Si", 0.3333, 0.5, 0.4118], ["Si", 0.5, 0.8333, 0.4118], ["Si", 0.5, 0.3333, 0.4118], ["Si", 0.6667, 0.6667, 0.4118], ["Si", 0.8333, 0.0, 0.4118], ["Si", 0.6667, 0.1667, 0.4118], ["Si", 0.8333, 0.5, 0.4118], ["Si", 0.0, 0.8333, 0.4118], ["Si", 0.0, 0.3333, 0.4118], ["C", 1.0, 0.5, 0.3989], ["C", 0.1667, 0.8333, 0.3989], ["C", 0.0, 0.0, 0.3989], ["C", 0.1667, 0.3333, 0.3989], ["C", 0.3333, 0.6667, 0.3989], ["C", 0.3333, 0.1667, 0.3989], ["C", 0.5, 0.5, 0.3989], ["C", 0.6667, 0.8333, 0.3989], ["C", 0.5, 1.0, 0.3989], ["C", 0.6667, 0.3333, 0.3989], ["C", 0.8333, 0.6667, 0.3989], ["C", 0.8333, 0.1667, 0.3989], ["Si", 1.0, 0.5, 0.3596], ["Si", 0.1667, 0.8333, 0.3596], ["Si", 0.0, 0.0, 0.3596], ["Si", 0.1667, 0.3333, 0.3596], ["Si", 0.3333, 0.6667, 0.3596], ["Si", 0.3333, 0.1667, 0.3596], ["Si", 0.5, 0.5, 0.3596], ["Si", 0.6667, 0.8333, 0.3596], ["Si", 0.5, 1.0, 0.3596], ["Si", 0.6667, 0.3333, 0.3596], ["Si", 0.8333, 0.6667, 0.3596], ["Si", 0.8333, 0.1667, 0.3596], ["C", 0.1667, 0.6667, 0.3465], ["C", 0.3333, 0.0, 0.3465], ["C", 0.1667, 0.1667, 0.3465], ["C", 0.3333, 0.5, 0.3465], ["C", 0.5, 0.8333, 0.3465], ["C", 0.5, 0.3333, 0.3465], ["C", 0.6667, 0.6667, 0.3465], ["C", 0.8333, 0.0, 0.3465], ["C", 0.6667, 0.1667, 0.3465], ["C", 0.8333, 0.5, 0.3465], ["C", 0.0, 0.8333, 0.3465], ["C", 0.0, 0.3333, 0.3465], ["H", 0.1667, 0.6667, 0.3243], ["H", 0.3333, 0.0, 0.3243], ["H", 0.1667, 0.1667, 0.3243], ["H", 0.3333, 0.5, 0.3243], ["H", 0.5, 0.8333, 0.3243], ["H", 0.5, 0.3333, 0.3243], ["H", 0.6667, 0.6667, 0.3243], ["H", 0.8333, 0.0, 0.3243], ["H", 0.6667, 0.1667, 0.3243], ["H", 0.8333, 0.5, 0.3243], ["H", 0.0, 0.8333, 0.3243], ["H", 0.0, 0.3333, 0.3243], ["Si", 0.9927, 0.4963, 0.0022], ["Si", 0.1643, 0.8263, 0.0011], ["Si", 0.0005, 0.9984, 0.9987], ["Si", 0.1622, 0.3391, 0.9984], ["Si", 0.3369, 0.6724, 0.0009], ["Si", 0.3334, 0.167, 0.9969], ["Si", 0.4966, 0.4964, 0.9992], ["Si", 0.6674, 0.8379, 0.9992], ["Si", 0.5036, 0.0044, 0.0006], ["Si", 0.6642, 0.3344, 0.0002], ["Si", 0.8312, 0.6656, 0.0007], ["Si", 0.8314, 0.1655, 0.0023], ["C", 0.1659, 0.6628, 0.0137], ["C", 0.3318, 0.9988, 0.0116], ["C", 0.167, 0.1707, 0.0106], ["C", 0.332, 0.5021, 0.0121], ["C", 0.5022, 0.8366, 0.0134], ["C", 0.496, 0.3313, 0.0129], ["C", 0.6641, 0.6682, 0.0117], ["C", 0.834, 0.9985, 0.0132], ["C", 0.6664, 0.169, 0.0142], ["C", 0.8302, 0.5009, 0.014], ["C", 0.0002, 0.8317, 0.013], ["C", 0.9974, 0.3322, 0.0139], ["Si", 0.1667, 0.6661, 0.0528], ["Si", 0.3332, 0.0005, 0.0518], ["Si", 0.1672, 0.168, 0.051], ["Si", 0.3329, 0.4999, 0.0519], ["Si", 0.5008, 0.834, 0.0525], ["Si", 0.4986, 0.3325, 0.0519], ["Si", 0.6661, 0.6672, 0.0518], ["Si", 0.8334, 0.9992, 0.0523], ["Si", 0.6663, 0.1671, 0.0528], ["Si", 0.8325, 0.5001, 0.0527], ["Si", 0.0001, 0.8331, 0.0522], ["Si", 0.9998, 0.3328, 0.0528], ["C", 0.1667, 0.5, 0.0652], ["C", 0.3333, 0.8333, 0.0652], ["C", 0.1667, 1.0, 0.0652], ["C", 0.3333, 0.3333, 0.0652], ["C", 0.5, 0.6667, 0.0652], ["C", 0.5, 0.1667, 0.0652], ["C", 0.6667, 0.5, 0.0652], ["C", 0.8333, 0.8333, 0.0652], ["C", 0.6667, 1.0, 0.0652], ["C", 0.8333, 0.3333, 0.0652], ["C", 0.0, 0.6667, 0.0652], ["C", 0.0, 0.1667, 0.0652], ["Si", 0.1667, 0.5, 0.1045], ["Si", 0.3333, 0.8333, 0.1045], ["Si", 0.1667, 1.0, 0.1045], ["Si", 0.3333, 0.3333, 0.1045], ["Si", 0.5, 0.6667, 0.1045], ["Si", 0.5, 0.1667, 0.1045], ["Si", 0.6667, 0.5, 0.1045], ["Si", 0.8333, 0.8333, 0.1045], ["Si", 0.6667, 1.0, 0.1045], ["Si", 0.8333, 0.3333, 0.1045], ["Si", 0.0, 0.6667, 0.1045], ["Si", 0.0, 0.1667, 0.1045], ["C", 0.1667, 0.6667, 0.1176], ["C", 0.3333, 0.0, 0.1176], ["C", 0.1667, 0.1667, 0.1176], ["C", 0.3333, 0.5, 0.1176], ["C", 0.5, 0.8333, 0.1176], ["C", 0.5, 0.3333, 0.1176], ["C", 0.6667, 0.6667, 0.1176], ["C", 0.8333, 0.0, 0.1176], ["C", 0.6667, 0.1667, 0.1176], ["C", 0.8333, 0.5, 0.1176], ["C", 0.0, 0.8333, 0.1176], ["C", 0.0, 0.3333, 0.1176], ["Si", 0.1667, 0.6667, 0.1567], ["Si", 0.3333, 0.0, 0.1567], ["Si", 0.1667, 0.1667, 0.1567], ["Si", 0.3333, 0.5, 0.1567], ["Si", 0.5, 0.8333, 0.1567], ["Si", 0.5, 0.3333, 0.1567], ["Si", 0.6667, 0.6667, 0.1567], ["Si", 0.8333, 0.0, 0.1567], ["Si", 0.6667, 0.1667, 0.1567], ["Si", 0.8333, 0.5, 0.1567], ["Si", 0.0, 0.8333, 0.1567], ["Si", 0.0, 0.3333, 0.1567], ["C", 1.0, 0.5, 0.1697], ["C", 0.1667, 0.8333, 0.1697], ["C", 0.0, 0.0, 0.1697], ["C", 0.1667, 0.3333, 0.1697], ["C", 0.3333, 0.6667, 0.1697], ["C", 0.3333, 0.1667, 0.1697], ["C", 0.5, 0.5, 0.1697], ["C", 0.6667, 0.8333, 0.1697], ["C", 0.5, 1.0, 0.1697], ["C", 0.6667, 0.3333, 0.1697], ["C", 0.8333, 0.6667, 0.1697], ["C", 0.8333, 0.1667, 0.1697], ["Si", 1.0, 0.5, 0.2089], ["Si", 0.1667, 0.8333, 0.2089], ["Si", 0.0, 0.0, 0.2089], ["Si", 0.1667, 0.3333, 0.2089], ["Si", 0.3333, 0.6667, 0.2089], ["Si", 0.3333, 0.1667, 0.2089], ["Si", 0.5, 0.5, 0.2089], ["Si", 0.6667, 0.8333, 0.2089], ["Si", 0.5, 1.0, 0.2089], ["Si", 0.6667, 0.3333, 0.2089], ["Si", 0.8333, 0.6667, 0.2089], ["Si", 0.8333, 0.1667, 0.2089], ["C", 0.1667, 0.6667, 0.222], ["C", 0.3333, 0.0, 0.222], ["C", 0.1667, 0.1667, 0.222], ["C", 0.3333, 0.5, 0.222], ["C", 0.5, 0.8333, 0.222], ["C", 0.5, 0.3333, 0.222], ["C", 0.6667, 0.6667, 0.222], ["C", 0.8333, 0.0, 0.222], ["C", 0.6667, 0.1667, 0.222], ["C", 0.8333, 0.5, 0.222], ["C", 0.0, 0.8333, 0.222], ["C", 0.0, 0.3333, 0.222], ["H", 0.1667, 0.6667, 0.2442], ["H", 0.3333, 0.0, 0.2442], ["H", 0.1667, 0.1667, 0.2442], ["H", 0.3333, 0.5, 0.2442], ["H", 0.5, 0.8333, 0.2442], ["H", 0.5, 0.3333, 0.2442], ["H", 0.6667, 0.6667, 0.2442], ["H", 0.8333, 0.0, 0.2442], ["H", 0.6667, 0.1667, 0.2442], ["H", 0.8333, 0.5, 0.2442], ["H", 0.0, 0.8333, 0.2442], ["H", 0.0, 0.3333, 0.2442], ["O", 0.3587, 0.2324, 0.8787], ["Si", 0.3951, 0.6472, 0.8599], ["O", 0.3009, 0.8336, 0.6457], ["Si", 0.5191, 0.0699, 0.7679], ["Sm", 0.5861, 0.8359, 0.8018], ["Si", 0.2474, 0.7415, 0.9455], ["Si", 0.8175, 0.9013, 0.7197], ["O", 0.1733, 0.7231, 0.7602], ["O", 0.7701, 0.8064, 0.6543], ["O", 0.9991, 0.5268, 0.6023], ["Si", 0.9711, 0.2158, 0.8589], ["O", 0.5717, 0.2407, 0.7634], ["O", 0.2818, 0.3771, 0.8181], ["O", 0.5489, 0.5696, 0.8073], ["O", 0.7859, 0.5341, 0.8019], ["Si", 0.4452, 0.4485, 0.8299], ["Si", 0.1974, 0.198, 0.6137], ["Sm", 0.7532, 0.4599, 0.7571], ["O", 0.2374, 0.5649, 0.8444], ["O", 0.3375, 0.1582, 0.9629], ["O", 0.129, 0.1077, 0.9096], ["O", 0.6549, 0.5893, 0.9218], ["O", 0.5328, 0.4773, 0.7469], ["Si", 0.6083, 0.0238, 0.709], ["O", 0.9443, 0.3169, 0.9245], ["O", 0.2201, 0.4167, 0.6854], ["O", 0.3357, 0.3845, 0.9153], ["O", 0.8185, 0.1509, 0.9684], ["O", 0.1674, 0.51, 0.7908], ["O", 0.4577, 0.9376, 0.6912], ["Si", 0.6935, 0.8741, 0.6372], ["O", 0.1243, 0.8078, 0.602], ["O", 0.341, 0.0086, 0.7689], ["Si", 0.0542, 0.4273, 0.9466], ["Si", 0.1167, 0.5478, 0.7614], ["O", 0.4909, 0.8017, 0.8442], ["O", 0.1622, 0.7976, 0.9667], ["O", 0.6981, 0.1949, 0.7026], ["O", 0.9821, 0.4074, 0.6969], ["O", 0.8023, 0.3119, 0.6551], ["O", 0.6878, 0.3006, 0.9111], ["Si", 0.169, 0.4402, 0.8203], ["Si", 0.6766, 0.0201, 0.9535], ["O", 0.2197, 0.6735, 0.691], ["Si", 0.1272, 0.008, 0.6991], ["O", 0.1292, 0.286, 0.8741], ["O", 0.5062, 0.3395, 0.8336], ["O", 0.6643, 0.3579, 0.6018], ["Si", 0.1914, 0.9081, 0.8378], ["Sm", 0.3584, 0.2429, 0.7535], ["Si", 0.0169, 0.0248, 0.7711], ["O", 0.751, 0.0421, 0.6454], ["O", 0.9761, 0.6639, 0.6492], ["O", 0.9511, 0.8833, 0.7055], ["O", 0.7444, 0.7029, 0.7715], ["O", 0.3493, 0.7001, 0.9661], ["O", 0.9544, 0.7663, 0.9181], ["O", 0.6587, 0.4972, 0.6489], ["O", 0.7774, 0.4675, 0.7027], ["Sm", 0.5279, 0.3305, 0.9346], ["Sm", 0.8124, 0.6593, 0.6767], ["O", 0.5587, 0.0057, 0.741], ["O", 0.8261, 0.6594, 0.9667], ["Si", 0.1892, 0.8602, 0.777], ["O", 0.2986, 0.0801, 0.8317], ["O", 0.1847, 0.3316, 0.6001], ["O", 0.1533, 0.1821, 0.7698], ["Sm", 0.1422, 0.966, 0.9359], ["O", 0.8897, 0.9893, 0.748], ["Si", 0.7261, 0.6408, 0.8034], ["Sm", 0.4423, 0.9231, 0.8825], ["Si", 0.9183, 0.9359, 0.8306], ["Si", 0.409, 0.8237, 0.6239], ["O", 0.3297, 0.6869, 0.6023], ["O", 0.5706, 0.0197, 0.7945], ["O", 0.4851, 0.9707, 0.604], ["O", 0.8292, 0.6419, 0.6026], ["O", 0.8998, 0.0423, 0.8519], ["O", 0.1663, 0.5806, 0.9305], ["Si", 0.9954, 0.6633, 0.6173], ["Sm", 0.4425, 0.5953, 0.9304], ["O", 0.186, 0.9082, 0.6844], ["O", 0.6644, 0.8632, 0.9638], ["O", 0.2464, 0.1004, 0.7215], ["O", 0.3163, 0.8712, 0.9238], ["O", 0.9798, 0.4854, 0.9685], ["O", 0.0613, 0.897, 0.7702], ["Si", 0.8126, 0.6743, 0.9343], ["O", 0.7264, 0.9681, 0.7052], ["O", 0.7675, 0.7796, 0.825], ["O", 0.5333, 0.5128, 0.6014], ["O", 0.696, 0.7263, 0.7214], ["O", 0.6915, 0.0575, 0.9204], ["O", 0.5152, 0.7238, 0.7626], ["O", 0.5196, 0.7972, 0.6421], ["O", 0.147, 0.3688, 0.9646], ["Si", 0.8517, 0.2107, 0.6382], ["O", 0.086, 0.1215, 0.6847], ["O", 0.4074, 0.6934, 0.8924], ["O", 0.1924, 0.5149, 0.7348], ["O", 0.53, 0.01, 0.9666], ["O", 0.8458, 0.2123, 0.6041], ["O", 0.0105, 0.3116, 0.8305], ["O", 0.4873, 0.49, 0.9658], ["Si", 0.7902, 0.2339, 0.9077], ["O", 0.8454, 0.2211, 0.8769], ["Si", 0.2329, 0.2536, 0.8941], ["Si", 0.6579, 0.492, 0.6169], ["Si", 0.8137, 0.3499, 0.689], ["O", 0.1888, 0.8236, 0.8096], ["O", 0.7002, 0.8531, 0.603], ["Si", 0.4281, 0.1914, 0.8522], ["O", 0.9331, 0.0088, 0.8005], ["O", 0.2465, 0.2477, 0.645], ["O", 0.6613, 0.3379, 0.9672], ["O", 0.5246, 0.1287, 0.8636], ["O", 0.0455, 0.0494, 0.6035], ["O", 0.24, 0.8574, 0.8646], ["O", 0.0322, 0.8926, 0.8412], ["Si", 0.6009, 0.6503, 0.7503], ["Si", 0.1544, 0.5072, 0.7019], ["O", 0.015, 0.2635, 0.6483], ["Si", 0.2918, 0.8391, 0.6793], ["Si", 0.142, 0.2683, 0.6672], ["O", 0.46, 0.5373, 0.8581], ["O", 0.9458, 0.4589, 0.758], ["O", 0.0002, 0.9804, 0.9658], ["O", 0.3282, 0.1796, 0.6005]]}, "structure_after_r2scan": {"lattice_angstrom": [[9.228, 5.328, 0.0], [-9.228, 5.328, 0.0], [0.0, 0.0, 48.2]], "sites_fractional": [["Si", 0.0008, 0.5032, 0.568], ["Si", 0.1601, 0.8301, 0.5685], ["Si", 0.0067, 0.0093, 0.5694], ["Si", 0.1701, 0.336, 0.567], ["Si", 0.3331, 0.6703, 0.5685], ["Si", 0.3349, 0.1686, 0.5667], ["Si", 0.5032, 0.5021, 0.5678], ["Si", 0.673, 0.8379, 0.5693], ["Si", 0.4969, 0.9941, 0.5704], ["Si", 0.6652, 0.3344, 0.5677], ["Si", 0.8316, 0.6647, 0.567], ["Si", 0.8357, 0.1741, 0.5705], ["C", 0.1667, 0.6684, 0.5548], ["C", 0.3317, 0.9975, 0.5567], ["C", 0.1689, 0.1691, 0.5536], ["C", 0.3364, 0.5046, 0.556], ["C", 0.5035, 0.8341, 0.5559], ["C", 0.5005, 0.3347, 0.5543], ["C", 0.6687, 0.6699, 0.5553], ["C", 0.8377, 0.0071, 0.557], ["C", 0.6643, 0.1651, 0.5574], ["C", 0.8334, 0.4998, 0.5544], ["C", 0.9971, 0.8362, 0.5561], ["C", 0.0016, 0.3368, 0.5561], ["Si", 0.1667, 0.6669, 0.5162], ["Si", 0.333, 0.9988, 0.5168], ["Si", 0.1666, 0.1667, 0.5156], ["Si", 0.3342, 0.5011, 0.5164], ["Si", 0.5009, 0.8336, 0.5167], ["Si", 0.4999, 0.3336, 0.5158], ["Si", 0.6671, 0.6675, 0.5162], ["Si", 0.8345, 0.0018, 0.5171], ["Si", 0.6659, 0.1657, 0.5171], ["Si", 0.8333, 0.4998, 0.5159], ["Si", 0.9992, 0.8341, 0.5165], ["Si", 1.0, 0.3338, 0.5166], ["C", 0.1667, 0.5, 0.5034], ["C", 0.3333, 0.8333, 0.5034], ["C", 0.1667, 1.0, 0.5034], ["C", 0.3333, 0.3333, 0.5034], ["C", 0.5, 0.6667, 0.5034], ["C", 0.5, 0.1667, 0.5034], ["C", 0.6667, 0.5, 0.5034], ["C", 0.8333, 0.8333, 0.5034], ["C", 0.6667, 1.0, 0.5034], ["C", 0.8333, 0.3333, 0.5034], ["C", 0.0, 0.6667, 0.5034], ["C", 0.0, 0.1667, 0.5034], ["Si", 0.1667, 0.5, 0.4641], ["Si", 0.3333, 0.8333, 0.4641], ["Si", 0.1667, 1.0, 0.4641], ["Si", 0.3333, 0.3333, 0.4641], ["Si", 0.5, 0.6667, 0.4641], ["Si", 0.5, 0.1667, 0.4641], ["Si", 0.6667, 0.5, 0.4641], ["Si", 0.8333, 0.8333, 0.4641], ["Si", 0.6667, 1.0, 0.4641], ["Si", 0.8333, 0.3333, 0.4641], ["Si", 0.0, 0.6667, 0.4641], ["Si", 0.0, 0.1667, 0.4641], ["C", 0.1667, 0.6667, 0.451], ["C", 0.3333, 0.0, 0.451], ["C", 0.1667, 0.1667, 0.451], ["C", 0.3333, 0.5, 0.451], ["C", 0.5, 0.8333, 0.451], ["C", 0.5, 0.3333, 0.451], ["C", 0.6667, 0.6667, 0.451], ["C", 0.8333, 0.0, 0.451], ["C", 0.6667, 0.1667, 0.451], ["C", 0.8333, 0.5, 0.451], ["C", 0.0, 0.8333, 0.451], ["C", 0.0, 0.3333, 0.451], ["Si", 0.1667, 0.6667, 0.4118], ["Si", 0.3333, 0.0, 0.4118], ["Si", 0.1667, 0.1667, 0.4118], ["Si", 0.3333, 0.5, 0.4118], ["Si", 0.5, 0.8333, 0.4118], ["Si", 0.5, 0.3333, 0.4118], ["Si", 0.6667, 0.6667, 0.4118], ["Si", 0.8333, 0.0, 0.4118], ["Si", 0.6667, 0.1667, 0.4118], ["Si", 0.8333, 0.5, 0.4118], ["Si", 0.0, 0.8333, 0.4118], ["Si", 0.0, 0.3333, 0.4118], ["C", 1.0, 0.5, 0.3989], ["C", 0.1667, 0.8333, 0.3989], ["C", 0.0, 0.0, 0.3989], ["C", 0.1667, 0.3333, 0.3989], ["C", 0.3333, 0.6667, 0.3989], ["C", 0.3333, 0.1667, 0.3989], ["C", 0.5, 0.5, 0.3989], ["C", 0.6667, 0.8333, 0.3989], ["C", 0.5, 1.0, 0.3989], ["C", 0.6667, 0.3333, 0.3989], ["C", 0.8333, 0.6667, 0.3989], ["C", 0.8333, 0.1667, 0.3989], ["Si", 1.0, 0.5, 0.3596], ["Si", 0.1667, 0.8333, 0.3596], ["Si", 0.0, 0.0, 0.3596], ["Si", 0.1667, 0.3333, 0.3596], ["Si", 0.3333, 0.6667, 0.3596], ["Si", 0.3333, 0.1667, 0.3596], ["Si", 0.5, 0.5, 0.3596], ["Si", 0.6667, 0.8333, 0.3596], ["Si", 0.5, 1.0, 0.3596], ["Si", 0.6667, 0.3333, 0.3596], ["Si", 0.8333, 0.6667, 0.3596], ["Si", 0.8333, 0.1667, 0.3596], ["C", 0.1667, 0.6667, 0.3465], ["C", 0.3333, 0.0, 0.3465], ["C", 0.1667, 0.1667, 0.3465], ["C", 0.3333, 0.5, 0.3465], ["C", 0.5, 0.8333, 0.3465], ["C", 0.5, 0.3333, 0.3465], ["C", 0.6667, 0.6667, 0.3465], ["C", 0.8333, 0.0, 0.3465], ["C", 0.6667, 0.1667, 0.3465], ["C", 0.8333, 0.5, 0.3465], ["C", 0.0, 0.8333, 0.3465], ["C", 0.0, 0.3333, 0.3465], ["H", 0.1667, 0.6667, 0.3243], ["H", 0.3333, 0.0, 0.3243], ["H", 0.1667, 0.1667, 0.3243], ["H", 0.3333, 0.5, 0.3243], ["H", 0.5, 0.8333, 0.3243], ["H", 0.5, 0.3333, 0.3243], ["H", 0.6667, 0.6667, 0.3243], ["H", 0.8333, 0.0, 0.3243], ["H", 0.6667, 0.1667, 0.3243], ["H", 0.8333, 0.5, 0.3243], ["H", 0.0, 0.8333, 0.3243], ["H", 0.0, 0.3333, 0.3243], ["Si", 0.9922, 0.4935, 0.0021], ["Si", 0.1649, 0.8228, 0.0008], ["Si", 0.9978, 0.9987, 0.9988], ["Si", 0.1629, 0.3363, 0.9987], ["Si", 0.3364, 0.6687, 0.0013], ["Si", 0.3319, 0.1625, 0.9976], ["Si", 0.4947, 0.4918, 0.9993], ["Si", 0.6666, 0.8341, 0.0], ["Si", 0.5039, 0.0015, 0.0006], ["Si", 0.6652, 0.3323, 0.0006], ["Si", 0.8295, 0.6631, 0.0005], ["Si", 0.8305, 0.1629, 0.0025], ["C", 0.1649, 0.6597, 0.0137], ["C", 0.3316, 0.9951, 0.0117], ["C", 0.1665, 0.1685, 0.0109], ["C", 0.3315, 0.4993, 0.0124], ["C", 0.501, 0.8337, 0.0137], ["C", 0.496, 0.3281, 0.013], ["C", 0.6628, 0.6644, 0.0119], ["C", 0.8327, 0.9966, 0.0139], ["C", 0.6659, 0.1666, 0.0144], ["C", 0.8309, 0.4999, 0.014], ["C", 0.0001, 0.8305, 0.0121], ["C", 0.9974, 0.33, 0.0137], ["Si", 0.1664, 0.6654, 0.0527], ["Si", 0.3334, 0.9996, 0.0517], ["Si", 0.167, 0.1678, 0.0511], ["Si", 0.3328, 0.4994, 0.0519], ["Si", 0.5006, 0.8336, 0.0525], ["Si", 0.4986, 0.332, 0.0519], ["Si", 0.6657, 0.6664, 0.0518], ["Si", 0.8333, 0.999, 0.0525], ["Si", 0.6661, 0.1666, 0.0528], ["Si", 0.8326, 0.5, 0.0526], ["Si", 0.0001, 0.8329, 0.0518], ["Si", 0.9998, 0.3324, 0.0527], ["C", 0.1667, 0.5, 0.0652], ["C", 0.3333, 0.8333, 0.0652], ["C", 0.1667, 1.0, 0.0652], ["C", 0.3333, 0.3333, 0.0652], ["C", 0.5, 0.6667, 0.0652], ["C", 0.5, 0.1667, 0.0652], ["C", 0.6667, 0.5, 0.0652], ["C", 0.8333, 0.8333, 0.0652], ["C", 0.6667, 1.0, 0.0652], ["C", 0.8333, 0.3333, 0.0652], ["C", 0.0, 0.6667, 0.0652], ["C", 0.0, 0.1667, 0.0652], ["Si", 0.1667, 0.5, 0.1045], ["Si", 0.3333, 0.8333, 0.1045], ["Si", 0.1667, 1.0, 0.1045], ["Si", 0.3333, 0.3333, 0.1045], ["Si", 0.5, 0.6667, 0.1045], ["Si", 0.5, 0.1667, 0.1045], ["Si", 0.6667, 0.5, 0.1045], ["Si", 0.8333, 0.8333, 0.1045], ["Si", 0.6667, 1.0, 0.1045], ["Si", 0.8333, 0.3333, 0.1045], ["Si", 0.0, 0.6667, 0.1045], ["Si", 0.0, 0.1667, 0.1045], ["C", 0.1667, 0.6667, 0.1176], ["C", 0.3333, 0.0, 0.1176], ["C", 0.1667, 0.1667, 0.1176], ["C", 0.3333, 0.5, 0.1176], ["C", 0.5, 0.8333, 0.1176], ["C", 0.5, 0.3333, 0.1176], ["C", 0.6667, 0.6667, 0.1176], ["C", 0.8333, 0.0, 0.1176], ["C", 0.6667, 0.1667, 0.1176], ["C", 0.8333, 0.5, 0.1176], ["C", 0.0, 0.8333, 0.1176], ["C", 0.0, 0.3333, 0.1176], ["Si", 0.1667, 0.6667, 0.1567], ["Si", 0.3333, 0.0, 0.1567], ["Si", 0.1667, 0.1667, 0.1567], ["Si", 0.3333, 0.5, 0.1567], ["Si", 0.5, 0.8333, 0.1567], ["Si", 0.5, 0.3333, 0.1567], ["Si", 0.6667, 0.6667, 0.1567], ["Si", 0.8333, 0.0, 0.1567], ["Si", 0.6667, 0.1667, 0.1567], ["Si", 0.8333, 0.5, 0.1567], ["Si", 0.0, 0.8333, 0.1567], ["Si", 0.0, 0.3333, 0.1567], ["C", 1.0, 0.5, 0.1697], ["C", 0.1667, 0.8333, 0.1697], ["C", 0.0, 0.0, 0.1697], ["C", 0.1667, 0.3333, 0.1697], ["C", 0.3333, 0.6667, 0.1697], ["C", 0.3333, 0.1667, 0.1697], ["C", 0.5, 0.5, 0.1697], ["C", 0.6667, 0.8333, 0.1697], ["C", 0.5, 1.0, 0.1697], ["C", 0.6667, 0.3333, 0.1697], ["C", 0.8333, 0.6667, 0.1697], ["C", 0.8333, 0.1667, 0.1697], ["Si", 1.0, 0.5, 0.2089], ["Si", 0.1667, 0.8333, 0.2089], ["Si", 0.0, 0.0, 0.2089], ["Si", 0.1667, 0.3333, 0.2089], ["Si", 0.3333, 0.6667, 0.2089], ["Si", 0.3333, 0.1667, 0.2089], ["Si", 0.5, 0.5, 0.2089], ["Si", 0.6667, 0.8333, 0.2089], ["Si", 0.5, 1.0, 0.2089], ["Si", 0.6667, 0.3333, 0.2089], ["Si", 0.8333, 0.6667, 0.2089], ["Si", 0.8333, 0.1667, 0.2089], ["C", 0.1667, 0.6667, 0.222], ["C", 0.3333, 0.0, 0.222], ["C", 0.1667, 0.1667, 0.222], ["C", 0.3333, 0.5, 0.222], ["C", 0.5, 0.8333, 0.222], ["C", 0.5, 0.3333, 0.222], ["C", 0.6667, 0.6667, 0.222], ["C", 0.8333, 0.0, 0.222], ["C", 0.6667, 0.1667, 0.222], ["C", 0.8333, 0.5, 0.222], ["C", 0.0, 0.8333, 0.222], ["C", 0.0, 0.3333, 0.222], ["H", 0.1667, 0.6667, 0.2442], ["H", 0.3333, 0.0, 0.2442], ["H", 0.1667, 0.1667, 0.2442], ["H", 0.3333, 0.5, 0.2442], ["H", 0.5, 0.8333, 0.2442], ["H", 0.5, 0.3333, 0.2442], ["H", 0.6667, 0.6667, 0.2442], ["H", 0.8333, 0.0, 0.2442], ["H", 0.6667, 0.1667, 0.2442], ["H", 0.8333, 0.5, 0.2442], ["H", 0.0, 0.8333, 0.2442], ["H", 0.0, 0.3333, 0.2442], ["O", 0.3471, 0.2222, 0.8618], ["Si", 0.3957, 0.6146, 0.857], ["O", 0.2948, 0.8252, 0.6462], ["Si", 0.4702, 0.0074, 0.7659], ["Sm", 0.601, 0.8216, 0.7982], ["Si", 0.251, 0.7322, 0.9454], ["Si", 0.8047, 0.8805, 0.7192], ["O", 0.0727, 0.6374, 0.7594], ["O", 0.7616, 0.7905, 0.6533], ["O", 0.9962, 0.5207, 0.6019], ["Si", 0.962, 0.1731, 0.8586], ["O", 0.5067, 0.1754, 0.7631], ["O", 0.2896, 0.3529, 0.8128], ["O", 0.5559, 0.5535, 0.8069], ["O", 0.7769, 0.4992, 0.7929], ["Si", 0.4501, 0.4213, 0.8271], ["Si", 0.1938, 0.1903, 0.6135], ["Sm", 0.7211, 0.3775, 0.7521], ["O", 0.2376, 0.5275, 0.8416], ["O", 0.331, 0.1457, 0.9638], ["O", 0.175, 0.0489, 0.8978], ["O", 0.6387, 0.559, 0.9219], ["O", 0.5354, 0.4558, 0.7476], ["Si", 0.6017, 0.0026, 0.7089], ["O", 0.9482, 0.3052, 0.9236], ["O", 0.2174, 0.4085, 0.6842], ["O", 0.335, 0.3282, 0.9105], ["O", 0.8181, 0.1475, 0.9686], ["O", 0.1457, 0.4665, 0.7893], ["O", 0.4514, 0.9252, 0.6914], ["Si", 0.685, 0.8593, 0.6366], ["O", 0.1213, 0.8023, 0.602], ["O", 0.2961, 0.9046, 0.761], ["Si", 0.049, 0.4166, 0.9466], ["Si", 0.0723, 0.4817, 0.7606], ["O", 0.4954, 0.7696, 0.842], ["O", 0.1649, 0.7902, 0.9661], ["O", 0.6955, 0.1763, 0.7039], ["O", 0.9764, 0.3943, 0.6951], ["O", 0.7907, 0.2903, 0.6547], ["O", 0.6873, 0.2722, 0.9096], ["Si", 0.1647, 0.4014, 0.818], ["Si", 0.6792, 0.0111, 0.9541], ["O", 0.2125, 0.662, 0.6917], ["Si", 0.1221, 0.9993, 0.7014], ["O", 0.1097, 0.2351, 0.8765], ["O", 0.5183, 0.3164, 0.8242], ["O", 0.662, 0.3521, 0.6013], ["Si", 0.1968, 0.8881, 0.8318], ["Sm", 0.3295, 0.2377, 0.7599], ["Si", 0.9804, 0.9861, 0.7722], ["O", 0.7449, 0.027, 0.6449], ["O", 0.9774, 0.6543, 0.649], ["O", 0.9451, 0.8742, 0.706], ["O", 0.7346, 0.702, 0.7729], ["O", 0.3471, 0.6893, 0.9665], ["O", 0.9346, 0.752, 0.9176], ["O", 0.6518, 0.4816, 0.6486], ["O", 0.7649, 0.44, 0.7025], ["Sm", 0.5262, 0.302, 0.9338], ["Sm", 0.8082, 0.6443, 0.6775], ["O", 0.5587, 0.9808, 0.7411], ["O", 0.8196, 0.6562, 0.9665], ["Si", 0.1379, 0.7952, 0.7736], ["O", 0.3254, 0.0459, 0.8205], ["O", 0.1824, 0.3253, 0.6003], ["O", 0.1089, 0.1462, 0.7748], ["Sm", 0.1283, 0.9525, 0.9372], ["O", 0.8623, 0.9647, 0.7482], ["Si", 0.7299, 0.6116, 0.8009], ["Sm", 0.4423, 0.8994, 0.8793], ["Si", 0.9111, 0.899, 0.8306], ["Si", 0.4029, 0.8171, 0.624], ["O", 0.3244, 0.6819, 0.6021], ["O", 0.5258, 0.9718, 0.7938], ["O", 0.4802, 0.9644, 0.6042], ["O", 0.8266, 0.636, 0.6029], ["O", 0.8806, 0.9974, 0.8524], ["O", 0.1647, 0.569, 0.9305], ["Si", 0.9935, 0.6568, 0.617], ["Sm", 0.3972, 0.539, 0.9287], ["O", 0.1853, 0.9024, 0.6867], ["O", 0.6668, 0.8582, 0.9652], ["O", 0.2248, 0.0868, 0.7263], ["O", 0.3242, 0.8541, 0.9227], ["O", 0.9772, 0.477, 0.9682], ["O", 0.0333, 0.8656, 0.7693], ["Si", 0.7952, 0.6546, 0.9341], ["O", 0.7145, 0.9432, 0.7033], ["O", 0.7979, 0.7255, 0.8274], ["O", 0.5315, 0.5077, 0.6014], ["O", 0.6911, 0.7041, 0.721], ["O", 0.7015, 0.04, 0.9209], ["O", 0.4972, 0.6897, 0.7603], ["O", 0.5119, 0.7865, 0.6419], ["O", 0.1505, 0.365, 0.964], ["Si", 0.8461, 0.1945, 0.6377], ["O", 0.0876, 0.1139, 0.6856], ["O", 0.395, 0.6553, 0.8894], ["O", 0.1739, 0.4869, 0.7343], ["O", 0.5326, 0.0064, 0.9664], ["O", 0.8431, 0.2015, 0.6039], ["O", 0.0132, 0.2674, 0.8299], ["O", 0.4776, 0.4744, 0.9661], ["Si", 0.7939, 0.2106, 0.907], ["O", 0.842, 0.1905, 0.8761], ["Si", 0.2397, 0.2081, 0.8866], ["Si", 0.6544, 0.4843, 0.6166], ["Si", 0.806, 0.3277, 0.6881], ["O", 0.1495, 0.7734, 0.8065], ["O", 0.6938, 0.843, 0.6026], ["Si", 0.4365, 0.1664, 0.8425], ["O", 0.8812, 0.954, 0.8007], ["O", 0.2418, 0.2357, 0.645], ["O", 0.6683, 0.3355, 0.9677], ["O", 0.5261, 0.1136, 0.86], ["O", 0.0425, 0.0426, 0.6032], ["O", 0.2427, 0.836, 0.8587], ["O", 0.0667, 0.9235, 0.8371], ["Si", 0.597, 0.6277, 0.7499], ["Si", 0.1474, 0.4933, 0.7012], ["O", 0.008, 0.2466, 0.6486], ["Si", 0.2852, 0.8281, 0.6799], ["Si", 0.1384, 0.2565, 0.6671], ["O", 0.4594, 0.5033, 0.856], ["O", 0.9102, 0.3549, 0.7569], ["O", 0.9923, 0.9919, 0.9657], ["O", 0.3261, 0.1752, 0.6004]]}, "definitions": "The barrier for holes is the channel's valence edge less the insulator's, and that for electrons is the insulator's conduction edge less the channel's. By our own rule, the glass's valence edge passes over one filled level for every 20 anions, which in oxides usually puts it 0.2 to 0.7 eV under the highest, and with nitrogen can put it further. Its conduction edge passes over up to as many empty levels that are spread over fewer than ten atoms.", "run_times": ["r²SCAN and HSE06 on the channel's crystal in our DFT code (8 atoms): 8 s on 16 vCPUs (Intel Xeon).", "melt, quench and vibrations of the glass with PET-MAD, 6 runs (116 atoms): 2,537 to 2,732 s each on 4 vCPUs (AMD EPYC).", "r²SCAN relaxation of the glass in our DFT code, 6 runs (116 atoms): 136 to 487 s each on 16 vCPUs (AMD EPYC, Intel Xeon).", "levels of the glass in our DFT code, once with HSE06 and twice with dielectric-dependent PBE0, 6 runs (116 atoms): 236 to 790 s each on 16 vCPUs (AMD EPYC, Intel Xeon).", "melt and quench of the insulator on the channel with PET-MAD, 10 runs (296 atoms): 778 to 2,028 s each on 16 vCPUs (AMD EPYC, Intel Xeon).", "r²SCAN relaxation of the stack in our DFT code, 10 runs (392 atoms): 199 to 335 s each on 16 vCPUs (AMD EPYC, Intel Xeon)."]}